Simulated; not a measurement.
{"formula": "NbAs", "space_group": "P-6m2", "property": "plasma frequency and Fermi velocity", "method": {"name": "r²SCAN", "program": "The DFT code and BoltzTraP2 26.3.1", "known_error": "In our tests on 28 metals, its plasma frequencies missed the measured ones by 13% in the median and were mostly too high, most of all in the magnets Fe and FeSn, at 1.7 and 2.6 times the measured."}, "notes": ["BoltzTraP2 interpolated the bands from 2660 irreducible k-points. The sums over the Fermi surface are at 300 K, without spin–orbit coupling. The plasma frequency is Drude's, unscreened. All electrons are taken to have one mean free path λ, which isn't calculated. Correlations that make electrons heavier are left out."], "values": {"plasma_frequency_eV": 1.99, "rms_fermi_velocity_1e5_m_per_s": 3.87, "resistivity_times_mean_free_path_1e-16_ohm_m2": 53.2, "lowest_plasma_frequency_eV": 1.69, "highest_plasma_frequency_eV": 2.48, "resistivity_times_mean_free_path_along_best_axis_1e-16_ohm_m2": 37.1, "resistivity_times_mean_free_path_along_worst_axis_1e-16_ohm_m2": 67.9}, "structure": {"cell": {"a": 3.427, "c": 3.461}, "sites": [["Nb", "1a", 0, 0, 0], ["As", "1d", "1/3", "2/3", 0.5]], "relaxed_in": "r²SCAN", "starting_structure": "a calculated one from the Alexandria database"}, "ground_state": {"method": "r²SCAN", "program": "dft", "energy_above_hull_meV_per_atom": 6, "magnetic_order": "none"}, "notes_on_the_results": {"notes": ["The plasma frequency is 1.69 eV in the ab plane and 2.48 along c, with a root mean square of 1.99.", "The resistivity times λ is 67.9 × 10⁻¹⁶ Ω m² in the ab plane and 37.1 along c, with a harmonic mean of 53.2.", "The remaining notes are on the crystal's structure and ground state.", "The crystal lies 6 meV per atom above another structure of this formula, a measured one (COD 1537320) in space group I4_1md."]}, "run_times": {"this_property": ["r²SCAN single point with band energies, 7 runs (2 atoms, 1,584 k-points): from 7 s (bands at 192 k-points) to 16 s (bands at 2,660 k-points) on 4 vCPUs (AMD EPYC), summing to 62 s.", "BoltzTraP2, band interpolation and Boltzmann transport, 4 runs (2 atoms): from 4 s (2 bands, 192 irreducible k-points) to 49 s (2 bands, 2,660 irreducible k-points) on 4 vCPUs (AMD EPYC), summing to 68 s.", "Together these used 8.7 vCPU-minutes."]}}